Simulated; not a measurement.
{"formula": "Zr2TiZnN", "space_group": "P4/mmm", "property": "relaxed structure and formation energy", "method": {"name": "r²SCAN", "program": "dft", "known_error": "On compounds other than oxides and halides in our tests, it missed measured formation enthalpies by 0.06 eV per atom and volumes by 1.6% on average. Its competing phases and elements may have used any of our builds. Put on one zero, their energies agreed within 0.13 meV per atom in nine of ten, but about one magnetic run in fifty ended in another state."}, "notes": ["A learned potential took the relaxation's first steps, and DFT finished it. No distortion of lower symmetry was looked for, except any that an order of spins or orbitals brings, so the crystal may be unstable against one.", "The hull is built from a list of measured and predicted phases of these elements, in the same method. Most of those were relaxed by a learned potential and then loosely by DFT, which in a few left the potential's cell as it was.", "In our tests the cohesive energies of 22 transition metals missed by 0.4 eV per atom on average, and a compound carries its elements' errors in proportion.", "The states at the Fermi level are averaged over about 0.1 eV.", "Our list of phases has no other structure of this formula, so none was compared.", "r²SCAN can give a metal moments that are too large, or that the real one lacks, and can choose the wrong order."], "caution": "Some of these results are doubtful; see the notes after them.", "values": {"formation_energy_eV_per_atom": -0.951, "energy_above_hull_meV_per_atom": 59, "cohesive_energy_eV_per_atom": 5.42, "band_gap_eV": 0.0, "states_at_fermi_level_per_eV_per_atom": 0.41, "unenhanced_sommerfeld_coefficient_mJ_per_K2_per_mol_of_atoms": 0.96, "density_g_per_cm3": 6.34, "volume_Å3_per_atom": 16.23, "magnetic_order": "ferromagnetic", "kind_of_order_is_decided_in_this_method": false, "net_moment_μB_per_formula_unit": 0.9, "dimensions_of_bonding": 3, "is_polar": false, "nearest_neighbours_Å": {"Ti–N": 2.01, "Zr–N": 2.25, "Zr–Zn": 3.01}, "neighbours": {"Zr": "2 N at 2.25 Å (180° apart), 4 Ti at 3.01 Å, 4 Zn at 3.01 Å and 4 Zr at 3.18 Å", "Ti": "2 N at 2.01 Å (180° apart), 8 Zr at 3.01 Å and 4 Zn at 3.18 Å", "Zn": "8 Zr at 3.01 Å and 4 Ti at 3.18 Å [cuboctahedron]", "N": "2 Ti at 2.01 Å (180° apart) and 4 Zr at 2.25 Å [NTi₂Zr₄ octahedron]"}, "lowest_mixture_of_other_formulas": [{"formula": "Zr3ZnN", "space_group": "Cmcm", "share_of_atoms": 0.667, "formation_energy_eV_per_atom": -1.012, "structure_is_from": "the Materials Project"}, {"formula": "Ti3ZnN", "space_group": "Cmcm", "share_of_atoms": 0.333, "formation_energy_eV_per_atom": -1.005, "structure_is_from": "the Materials Project"}], "energy_above_that_mixture_meV_per_atom": 59}, "structure": {"cell": {"a": 4.491, "c": 4.023}, "sites": [["Zr", "2e", 0, 0.5, 0.5], ["Ti", "1a", 0, 0, 0], ["Zn", "1c", 0.5, 0.5, 0], ["N", "1b", 0, 0, 0.5]], "relaxed_in": "r²SCAN", "before_relaxation": {"source": "a calculated one from the Alexandria database", "space_group": "P4/mmm", "cell": {"a": 4.507, "c": 4.058}, "sites": [["Zr", "2e", 0, 0.5, 0.5], ["Ti", "1a", 0, 0, 0], ["Zn", "1c", 0.5, 0.5, 0], ["N", "1b", 0, 0, 0.5]]}}, "notes_on_the_results": {"notes": ["The formation energy is relative to ω-Zr (lower in r²SCAN than its usual form), ω-Ti (lower in r²SCAN than its usual form), hcp Zn and N₂ molecules.", "The magnetic order is undecided, since the lowest states are too close to rank with confidence."]}, "run_times": {"relaxation_and_ground_state": ["The learned potential PET-MAD, first guess at the structure, which DFT may not use (5 atoms): 13 s on 4 vCPUs (AMD EPYC).", "r²SCAN single point, 10 runs: from 7 s (5 atoms, 108 k-points, spin-polarised) to 29 s (10 atoms, 512 k-points, spin-polarised) on 4 vCPUs (AMD EPYC), summing to 2.3 min.", "r²SCAN single point (20 atoms, 128 k-points, spin-polarised, light settings): 12 s on 16 vCPUs (AMD EPYC).", "r²SCAN relaxation (5 atoms, 432 k-points, spin-polarised, 5 steps): 17 s on 4 vCPUs (AMD EPYC).", "r²SCAN relaxation, 2 runs (spin-polarised, 4 steps): 12 s (5 atoms, 1,024 k-points) and 14 s (10 atoms, 512 k-points) on 16 vCPUs (AMD EPYC).", "r²SCAN single point (10 atoms, 192 k-points, spin-polarised, light settings): 19 s on 4 vCPUs (AMD EPYC).", "r²SCAN single point with band energies (5 atoms, 1,024 k-points, bands at 258 k-points, spin-polarised): 11 s on 16 vCPUs (AMD EPYC).", "Together these used 26 vCPU-minutes."]}}